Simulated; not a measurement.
{"formula": "Zr2SnC", "space_group": "P6_3/mmc", "property": "relaxed structure and ground state", "method": {"name": "SCAN", "program": "VASP 6.6.1", "in_general": "The crystal is relaxed with density functional theory in VASP, a plane-wave PAW code, using SCAN, a meta-GGA functional, with spin. DFT starts from a learned potential's guess (PET-MAD or PET-OMat) where that lies near the starting structure, and from the starting structure too where the guess goes far. A few collinear magnetic orders are tried wherever a moment survives, and the relaxation keeps the starting symmetry unless such an order lowers it. All this is at 0 K, for perfectly ordered crystals, without zero-point energy, spin–orbit coupling, a Hubbard U or long-range dispersion forces. VASP gives the energies, forces and stresses, and our own optimiser moves the atoms and the cell, with the stress corrected for the finite cutoff."}, "structure": {"cell": {"a": 3.376, "c": 14.548}, "sites": [["Zr", "4f", "1/3", "2/3", 0.5857], ["Sn", "2c", "1/3", "2/3", 0.25], ["C", "2a", 0, 0, 0]], "relaxed_in": "SCAN", "starting_structure": "a calculated one from the Materials Project", "before_relaxation": {"space_group": "P6_3/mmc", "cell": {"a": 3.377, "c": 14.655}, "sites": [["Zr", "4f", "1/3", "2/3", 0.5849], ["Sn", "2c", "1/3", "2/3", 0.25], ["C", "2a", 0, 0, 0]]}}, "values": {"volume_Å3_per_atom": 17.95, "density_g_per_cm3": 7.24, "formation_energy_eV_per_atom": -0.912, "band_gap_eV": 0.0, "magnetic_order": "none"}, "notes_on_the_results": {"notes": ["Relaxed Zr₂SnC: space group P6_3/mmc, 8 atoms in the primitive cell, 17.95 Å³ per atom, 7.24 g/cm³", "Neighbours: Zr has 3 C at 2.31 Å, 3 Sn at 3.08 Å and 9 Zr (3 at 3.17 and 6 at 3.38 Å). Sn has 6 Zr at 3.08 Å and 6 Sn at 3.38 Å [anticuboctahedron]. C has 6 Zr at 2.31 Å [CZr₆ octahedron, angles 86 to 94°].", "Formation energy: −0.912 eV per atom, from ω-Zr (space group P6/mmm; SCAN puts this form 15 meV per atom lower than hcp Zr), grey Sn (space group Fd-3m) and graphite (space group P6_3/mmc).", "Magnetism: no moments. No lower state came from starting with parallel spins.", "Band gap (SCAN): none, so it is a metal. The density of states at the Fermi level, averaged over about 0.1 eV, is 0.38 per eV per atom."]}, "run_times": {"this_calculation": ["VASP, SCAN single point, 4 runs (8 atoms): from 2.4 min (300 k-points, light settings) to 1.7 h (300 k-points, spin-polarised, light settings) on 4 vCPUs (AMD EPYC), summing to 2.9 h.", "The learned potential PET-OMat, finite-difference Hessian to precondition DFT's relaxation, 2 runs (8 atoms): 8 to 10 s each on 4 vCPUs.", "VASP, SCAN relaxation (8 atoms, 162 k-points, 3 steps): 6.7 min on 4 vCPUs (AMD EPYC).", "VASP, SCAN relaxation (8 atoms, 432 k-points, 3 steps): 5.0 min on 16 vCPUs (AMD EPYC).", "VASP, SCAN single point with band energies (8 atoms, 432 k-points, bands at 96 k-points): 3.6 min on 16 vCPUs (AMD EPYC).", "Together these used 14 vCPU-hours."]}}